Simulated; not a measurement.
{"formula": "Rb4(O2)3", "space_group": "P1", "property": "magnetic ground state among collinear orders", "method": {"name": "r²SCAN", "program": "dft", "known_error": "On oxides and halides that come out as metals without a U in our tests, it told rightly whether a magnet has a net moment or is an antiferromagnet in 25 of 44, and gave moments to 32 of 38 that have no magnetic order. Its competing phases and elements may have used one too. Put on one zero, their energies agreed within 0.13 meV per atom in nine of ten, but about one magnetic run in fifty ended in another state."}, "notes": ["The formula unit of a net moment is Rb₂O₃.", "The moments are spins alone, and a site's is that within a sphere whose radius is about 0.4 of its atom's shortest bond.", "A label such as O5 counts that element's sites, in the structure's order.", "r²SCAN can give a metal moments that are too large, or that the real one lacks, and can choose the wrong order."], "caution": "Some of these results are doubtful; see the notes after them.", "structure": {"cell": {"a": 7.86, "b": 7.918, "c": 7.929, "alpha": 108.76, "beta": 107.68, "gamma": 109.5}, "sites": [["Rb", "1a", 0, 0, 0], ["Rb", "1a", 0.0148, 0.5128, 0.009], ["Rb", "1a", 0.1264, 0.4082, 0.5231], ["Rb", "1a", 0.4009, 0.2871, 0.8976], ["Rb", "1a", 0.5059, 0.8895, 0.6077], ["Rb", "1a", 0.5258, 0.9097, 0.1191], ["Rb", "1a", 0.6036, 0.3811, 0.4903], ["Rb", "1a", 0.9006, 0.7829, 0.3974], ["O", "1a", 0.0117, 0.6827, 0.7215], ["O", "1a", 0.1992, 0.8291, 0.7649], ["O", "1a", 0.2536, 0.9517, 0.3081], ["O", "1a", 0.2696, 0.0887, 0.481], ["O", "1a", 0.2954, 0.424, 0.2389], ["O", "1a", 0.4493, 0.5872, 0.2526], ["O", "1a", 0.5613, 0.6378, 0.8079], ["O", "1a", 0.7005, 0.6615, 0.9816], ["O", "1a", 0.7255, 0.1863, 0.003], ["O", "1a", 0.7743, 0.3269, 0.1916], ["O", "1a", 0.8079, 0.1296, 0.5393], ["O", "1a", 0.957, 0.1488, 0.7009]], "relaxed_in": "r²SCAN", "starting_structure": "a measured one from the Crystallography Open Database"}, "values": {"magnetic_order": "ferromagnetic", "kind_of_order_is_decided_in_this_method": false, "net_moment_μB_per_formula_unit": 1.0, "magnetisation_T": 0.12, "site_moments_μB": {"O5": 0.2, "O8": 0.24, "O2": 0.23, "O11": 0.23, "O7": 0.22, "O3": 0.21, "O12": 0.25, "O10": 0.22, "O4": 0.23, "O6": 0.23, "O9": 0.22, "O1": 0.21}, "spin_polarisation_at_fermi_level_percent": -100, "whole_band_gap_of_the_insulating_spin_eV": 4.0, "list_of_orders_from_another_structure_or_filling": [{"order": "spins opposed in 2/3 of the O–O pairs at 3.61 Å and 1/3 at 4.68 Å", "energy_meV_per_magnetic_atom": -21}, {"order": "spins opposed in half of the O–O pairs at 3.61 Å and 2/3 at 4.68 Å", "energy_meV_per_magnetic_atom": -19.3}, {"order": "spins opposed in 2/3 of the O–O pairs at 3.61 Å and half at 4.68 Å", "energy_meV_per_magnetic_atom": -18.6}, {"order": "spins opposed in half of the O–O pairs at 3.61 Å and all at 4.68 Å", "energy_meV_per_magnetic_atom": -17.5}, {"order": "parallel spins", "energy_meV_per_magnetic_atom": 0}]}, "ground_state": {"method": "r²SCAN", "program": "dft", "energy_above_hull_meV_per_atom": 0}, "notes_on_the_results": {"notes": ["By their coarse meshes of k-points, the list's energies can be several meV off.", "The polarisation is averaged over about 0.1 eV, and is negative since it favours the minority spin.", "The crystal's relaxation began in space group I-43d with 20 atoms in the primitive cell, and didn't keep that symmetry.", "The magnetic order is undecided, since the lowest states are too close to rank with confidence. One of them has opposed spins and no net moment, and the values are for another.", "This is the lowest state found from eight collinear starts. The list's distances and energies, per O, are from rougher runs with fewer k-points, on the structure to which parallel spins first relaxed. With the two compared states relaxed and with the full k-points, the best other state lies 3.2 meV per O higher. The list leaves out further states, from −10.1 up.", "Parallel spins gain 29 meV per O by a distortion that changes the crystal's symmetry, to which an opposed order led, and the comparison allows for that.", "The list is from before parallel spins gained 29 meV per O, so its differences hold much of that gain, and aren't couplings of the spins.", "It is a half-metal, with its gap in the majority spin. The crystal's O₂ or O₃ groups have unpaired electrons, which r²SCAN spreads into a band. The superoxides of K, Rb and Cs are really insulators (Kováčik et al., 2012, arXiv:1206.1423), and this crystal may well be one too."]}}